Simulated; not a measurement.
{"formula": "CuTaS2", "space_group": "P6_3mc", "property": "band gap", "method": {"name": "HSE06, without phonons or spin–orbit coupling, but for the values that name the coupling", "program": "dft", "known_error": "In our tests on nine compounds of Cu with an early transition metal, HSE06 was usually too wide, by 0.3 eV on average, and in two such oxides of Ag it was within 0.25."}, "notes": ["HSE06's band edges were sought on its k-mesh, at points where the ground state's bands lie at or near their edges, and where its own levels pointed to a narrower gap. So a place that symmetry doesn't fix is usually taken from those bands, and is only rough.", "The change that spin–orbit coupling makes to the gap is from HSE06 made self-consistent with it.", "Coordinates of k are in the reciprocal axes of the conventional cell.", "The remaining notes are on the crystal's structure and ground state.", "r²SCAN puts Cu's and Ag's filled d levels too high, so such a compound's gap is typically 0.6 to 1.1 eV too narrow, and can close."], "structure": {"cell": {"a": 3.363, "c": 13.221}, "sites": [["Cu", "2b", "1/3", "2/3", 0], ["Ta", "2b", "1/3", "2/3", 0.2181], ["S", "2b", "1/3", "2/3", 0.597], ["S", "2b", "1/3", "2/3", 0.8344]], "relaxed_in": "r²SCAN", "starting_structure": "a calculated one from the Alexandria database"}, "values": {"band_gap_eV": 0.26, "gap_type": "indirect", "valence_top_at": "Γ", "conduction_bottom_at": "near k = (0.17, 0.17, 0)", "least_direct_gap_eV": 1.53, "least_direct_gap_at": "Γ", "band_gap_with_spin_orbit_eV": 0.24, "least_direct_gap_with_spin_orbit_eV": 1.38}, "ground_state": {"method": "r²SCAN", "program": "dft", "energy_above_hull_meV_per_atom": 52, "band_gap_eV": 0.0, "band_gap_with_spin_orbit_eV": 0.0, "magnetic_order": "none"}, "run_times": {"this_property": ["HSE06 single point with band energies, 2 runs (8 atoms): 9 s (50 k-points, bands at 1 k-point) and 13 s (128 k-points, bands at 3 k-points) on 16 vCPUs (AMD EPYC).", "HSE06 single point (8 atoms, 128 k-points): 18 s on 16 vCPUs (Intel Xeon).", "HSE06+SOC single point with band energies (8 atoms, 50 k-points, bands at 1 k-point): 30 s on 16 vCPUs (AMD EPYC).", "Together these used 19 vCPU-minutes."]}}